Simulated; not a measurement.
{"formula": "C7H7N5S", "space_group": "C2/c", "property": "spin–orbit splittings at the band edges", "method": {"name": "r²SCAN with spin–orbit coupling", "program": "dft", "known_error": "In our tests on 11 semiconductors with no atom heavier than tellurium, r²SCAN's split-off energies were typically 5% under the measured ones (in Carrier and Wei, arXiv:cond-mat/0403409), while its gaps are usually too narrow, and its spin splittings have had only one test against measurement (Sakano et al., arXiv:1205.3005)."}, "notes": ["The bands, and so the gap, were made self-consistent with spin–orbit coupling, with no atom moved.", "The crystal has an inversion, which with time reversal keeps every level twofold, so no band's spins are split.", "Coordinates of k are in the reciprocal axes of the conventional cell.", "The remaining notes are on the crystal's structure and ground state.", "In a crystal of molecules, the gap in r²SCAN+rVV10 was typically 35 to 45% narrower than by G₀W₀ in our tests."], "values": {"r²SCAN_gap_without_the_coupling_eV": 2.44, "r²SCAN_gap_with_the_coupling_eV": 2.44, "valence_top_at": "zone-boundary point k = (0, 1, 0)", "conduction_bottom_at": "Γ", "valence_spin_splitting_meV": 0, "valence_spin_splitting_coefficient_α_eV_Å": 0, "conduction_spin_splitting_meV": 0, "conduction_spin_splitting_coefficient_α_eV_Å": 0}, "structure": {"cell": {"a": 7.485, "b": 14.607, "c": 14.845, "beta": 95.81}, "sites": [["C", "8f", 0.007, 0.208, 0.027], ["C", "8f", 0.011, 0.3565, 0.5229], ["C", "8f", 0.0721, 0.2294, 0.3959], ["C", "8f", 0.092, 0.3848, 0.4475], ["C", "8f", 0.1236, 0.32, 0.382], ["C", "8f", 0.1851, 0.0912, 0.8174], ["C", "8f", 0.2079, 0.3395, 0.2999], ["H", "8f", -0.0127, 0.4052, 0.5756], ["H", "8f", 0.0471, 0.1382, 0.0133], ["H", "8f", 0.0944, 0.1767, 0.3472], ["H", "8f", 0.1216, 0.2214, 0.8747], ["H", "8f", 0.1323, 0.4553, 0.4418], ["H", "8f", 0.1731, 0.4499, 0.7403], ["H", "8f", 0.1813, 0.0319, 0.1712], ["N", "8f", 0.0382, 0.2703, 0.9639], ["N", "8f", 0.173, 0.1829, 0.8221], ["N", "8f", 0.1994, 0.4908, 0.796], ["N", "8f", 0.236, 0.2259, 0.7512], ["N", "8f", 0.2373, 0.4232, 0.2618], ["S", "8f", 0.1296, 0.0108, 0.8899]], "relaxed_in": "r²SCAN+rVV10", "starting_structure": "a measured one from the Crystallography Open Database"}, "ground_state": {"method": "r²SCAN+rVV10", "program": "dft", "energy_above_hull_meV_per_atom": 242, "magnetic_order": "none"}, "notes_on_the_results": {"notes": ["Without the coupling, neither edge is a threefold level that lies clear of the other bands, so no split-off energy is given."]}, "run_times": {"this_property": ["r²SCAN single point, 2 runs (80 atoms): 9 s (12 k-points) and 29 s (60 k-points) on 16 vCPUs (Intel Xeon).", "r²SCAN single point with band energies, 2 runs (80 atoms, 12 k-points): 21 s (bands at 22 k-points) and 31 s (bands at 61 k-points) on 16 vCPUs (Intel Xeon).", "r²SCAN+SOC single point with band energies (80 atoms, 12 k-points, with a search for the band edges over many further k-points): 56 s on 16 vCPUs (Intel Xeon).", "Together these used 39 vCPU-minutes."]}}